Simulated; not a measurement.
{"material": "CuGa₂ with Pd on 1 of 7 Cu sites", "family": "alloyed compounds of solder joints and wire bonds", "design": {"compound": "CuGa2", "pad_additive": "Pd", "pad_percent": 10, "solder_additive": "none", "solder_percent": 50}, "formula": "Cu6PdGa14", "started_from": "a measured structure of the plain compound (Zeitschrift für Metallkunde 63, 52, 1972; Crystallography Open Database 1524302)", "space_group_of_that_start": "P4/mmm", "method": "r²SCAN, at 0 K, with the cell and atoms relaxed and without spin–orbit coupling", "check_against_measurements": {"summary": "For plain compounds the change of volume passed its check against diffraction, where differences between two missed by 1.6 percentage points (root mean square, 106 crystals), or 2.1 for those of Fe and Co (19). So did an additive's effect on it in alloys without Fe or Co, missing by 0.8 in 10 series. The heat was compared with calorimetry on 52 crystals, and on 11 additions, whose effects it missed by 3.7 kJ for each mole of atoms, against a bar of 2.5, and the energy above rivals is unchecked.", "properties": {"change of volume": {"bar": "missed, with an error in an additive's effect of 1.01 percentage points in alloys with Fe or Co, the only ones that missed, against a bar of 1 and 1.7 for predicting no change", "least_change_taken_as_resolved": "2.2 percentage points"}, "heat of reaction": {"bar": "missed, with an error in a change of 11 kJ for each mole of atoms, against a bar of 8 and 27 for predicting no change", "least_change_taken_as_resolved": "11.1 kJ/mol of atoms"}}}, "warnings": "The compound is in the lowest of the ordered structures that were tried, which isn't always the one that is known, and it may form only when hot or under pressure. Most measured compounds of Cu, Ni, Fe and Co give out more heat than is calculated, so a positive heat needn't mean that one doesn't form. The rivals are the elements and a list of binary compounds, calculated in the same way, with no solid solutions or ternary compounds. Phonons aren't tested.", "volume_change_on_forming_from_the_solid_elements_percent": -8.4, "heat_of_formation_kJ_per_mole_of_atoms": -12.79, "energy_above_its_rivals_kJ_per_mole_of_atoms": 0.07, "rivals_lowest_mixture_by_shares_of_the_atoms": {"Cu9Ga4": 0.015, "CuGa2": 0.827, "Pd3Ga7": 0.159}, "largest_move_of_an_atom_on_relaxing_angstrom": 0.09, "largest_strain_of_the_cells_shape_percent": 1.1, "passes_the_test_of_stability": true, "test_of_stability": "On relaxing, no atom moves by over 0.6 Å and the cell's shape strains by at most 12%. The crystal also lies at most 5 kJ for each mole of atoms above its rivals, or, if the compound without additives already lies above its own rivals, at most 5 kJ more than that.", "volume_cubic_angstrom_per_atom": 15.364, "density_g_per_cm3": 7.534, "structure_before_relaxing": {"cell_angstrom": [[6.2954, 0.0, 0.0], [1.2591, 6.9289, 0.0], [2.5182, 2.1243, 7.3888]], "symbols": ["Cu", "Ga", "Ga", "Cu", "Ga", "Ga", "Cu", "Ga", "Ga", "Cu", "Ga", "Ga", "Cu", "Ga", "Ga", "Cu", "Ga", "Ga", "Pd", "Ga", "Ga"], "fractional_positions": [[0.85714, 0.78571, 0.71429], [0.65571, 0.68857, 0.51643], [0.77286, 0.45429, 0.34071], [0.71429, 0.07143, 0.42857], [0.51286, 0.97429, 0.23071], [0.63, 0.74, 0.055], [0.57143, 0.35714, 0.14286], [0.37, 0.26, 0.945], [0.48714, 0.02571, 0.76929], [0.42857, 0.64286, 0.85714], [0.22714, 0.54571, 0.65929], [0.34429, 0.31143, 0.48357], [0.28571, 0.92857, 0.57143], [0.08429, 0.83143, 0.37357], [0.20143, 0.59714, 0.19786], [0.14286, 0.21429, 0.28571], [0.94143, 0.11714, 0.08786], [0.05857, 0.88286, 0.91214], [0.0, 0.5, 0.0], [0.79857, 0.40286, 0.80214], [0.91571, 0.16857, 0.62643]]}, "structure_after_relaxing": {"cell_angstrom": [[6.3396, 0.0027, -0.0065], [1.2709, 6.8878, -0.0494], [2.5291, 2.0615, 7.3723]], "symbols": ["Cu", "Ga", "Ga", "Cu", "Ga", "Ga", "Cu", "Ga", "Ga", "Cu", "Ga", "Ga", "Cu", "Ga", "Ga", "Cu", "Ga", "Ga", "Pd", "Ga", "Ga"], "fractional_positions": [[0.85328, 0.79073, 0.7099], [0.64949, 0.69511, 0.52132], [0.77828, 0.44331, 0.34102], [0.71358, 0.06916, 0.43126], [0.51341, 0.98072, 0.2342], [0.62597, 0.73361, 0.04823], [0.5747, 0.35312, 0.1474], [0.37403, 0.26639, 0.95177], [0.48659, 0.01928, 0.7658], [0.4253, 0.64688, 0.8526], [0.22172, 0.55669, 0.65898], [0.35051, 0.30489, 0.47868], [0.28642, 0.93084, 0.56874], [0.08101, 0.83736, 0.37787], [0.21234, 0.58784, 0.1937], [0.14672, 0.20927, 0.2901], [0.94033, 0.11817, 0.09742], [0.05967, 0.88183, 0.90258], [0.0, 0.5, -0.0], [0.78766, 0.41216, 0.8063], [0.91899, 0.16264, 0.62213]]}, "additives_sites": "One ordered arrangement, the lowest that the learned potential PET-MAD found on relaxing candidates. It also gave the starting volume.", "unused_percentage": "Where the design's additive is \"none\", nothing is added, and the percentage beside it has no effect.", "run_times": ["search of arrangements with the learned potential PET-MAD (21 atoms): 18 s on 16 vCPUs (Intel Xeon).", "r²SCAN relaxation of the cell, 2 runs (21 atoms): 203 to 535 s each on 16 vCPUs (AMD EPYC).", "r²SCAN bands in the DFT code (21 atoms): 57 s on 16 vCPUs (AMD EPYC)."]}